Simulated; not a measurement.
{"material": "Pm-3m HfIr₃(111) on P-3m1 Ti₂O(01-11)", "family": "joints between two conductors", "design": {"substrate": "Ti2O", "film": "HfIr3", "fit": 1}, "method": "One abrupt interface between two stoichiometric slabs in vacuum, at 0 K, with the film strained to the substrate. Indices are on the axes of each space group's standard setting. Each crystal was relaxed beforehand in r²SCAN+rVV10 in VASP. The learned potential PET-MAD ranked its faces and endings, and with D3 chose the arrangement, and but for magnetic metals and some other magnets set the film's thinning and inner displacements and each slab's far face, which DFT holds as they are. r²SCAN+rVV10 in our DFT code (PAW, 480 eV, dipole correction) relaxed up to 6 Å on each side of the interface, and the same atoms of each slab alone, for up to three pairs of endings. The values are those of the pair with the highest work of separation less the cost of its two cuts, which is the potential's less what the bare slabs gain in DFT.", "check_against_measurements": {"summary": "The works were compared with published values for 30 pairs. The 6 pairs of solid elements, whose values rest on estimated surface energies, were 0.27 J/m² off (root mean square), but the 24 of a metal on a carbide, nitride or boride, mostly measured as liquid drops and then raised by 28% (the median by which the solid metals' calculated surface energies exceed their liquids' measured surface tensions), were 1.3 J/m² too high on average, and their differences hardly beat predicting none (1.15 against 1.26 J/m²). The work functions of 41 faces, nearly all of elements, were 0.31 eV off, and 0.11 eV too low on average. Works between other compounds, and the distance, are unchecked. About a fifth of the library was added after this comparison: most of its magnets, ordered alloys and semimetals, every crystal of over 24 atoms, and those with Pr, Nd or a noble gas.", "properties": {"work of separation": {"bar": "missed, with an error in a change of 1.18 J/m², against a bar of 0.45 and 1.44 for predicting no change", "least_change_taken_as_resolved": "1.45 J/m²"}, "contact potential": {"bar": "missed, with an error in a change of 0.41 eV, against a bar of 0.30 and 0.82 for predicting no change", "least_change_taken_as_resolved": "0.45 eV"}}}, "warnings": ["Nothing tests how far the two crystals would react in time, or whether this interface could be grown. Other faces, endings or oxygen contents can give very different values."], "substrate": {"formula": "Ti2O", "space_group": "P-3m1", "lattice_lengths_A": [2.948, 2.948, 4.814], "face": "(01-11)", "cells_in_the_ending": 1, "outer_planes_before_relaxing": "Ti₂O, Ti₂O at 2.4 Å", "on_the_relaxed_bare_face": "each element's outermost atom lies at a depth of 0.0 Å for O and 0.1 Å for Ti", "bare_work_function_eV": 3.59}, "film": {"formula": "HfIr3", "space_group": "Pm-3m", "lattice_lengths_A": [3.926, 3.926, 3.926], "face": "(111)", "cells_in_the_ending": 1, "outer_planes_before_relaxing": "HfIr₃, HfIr₃ at 2.3 Å", "on_the_relaxed_bare_face": "each element's outermost atom lies at a depth of 0.0 Å for Hf and 0.0 Å for Ir", "note": "The lattice lengths are the unstrained crystal's, and the bare levels the strained film's.", "bare_work_function_eV": 4.93}, "fit": "3 cells of HfIr₃(111) on 5 of Ti₂O(01-11), with [10-1] along [1-213], in 80.3 Å² and 162 atoms; the film is strained by +4.1% and −3.6% in the plane and +0.2% along its normal", "values": {"work_of_separation_J_per_m2": 4.37, "shortest_distance_across_A": 2.37, "contact_potential_eV": 1.34}, "standard_errors": {}, "definitions": {"work_of_separation_J_per_m2": "The energy to part the interface into two relaxed slabs, with the film still strained.", "shortest_distance_across_A": "The shortest distance between an atom of the substrate and one of the film.", "contact_potential_eV": "The film's work function less the substrate's, on the bare faces that join."}, "search": ["the learned potential PET-MAD, with D3's dispersion, relaxed 32 placings, and has a work of separation of 4.64 J/m² for this one", "Ti₂O ends, before relaxing and in one cell of its face, in Ti₂O, Ti₂O at 2.4 Å", "HfIr₃ ends, before relaxing and in one cell of its face, in HfIr₃, HfIr₃ at 2.3 Å"], "other_endings": [], "bonding": "shortest distance across 2.37 Å (Ir–Ti, the film's atom first); contacts within 1.17 times their covalent radii and 0.7 Å of both atoms' shortest: Ir–Ti 21.2 per nm² at 2.37–3.11 Å, Hf–O 1.2 per nm² at 2.55 Å, Hf–Ti 6.2 per nm² at 2.84–3.14 Å", "structure": {"cell_A": [[-1.474, 5.449, 0.0], [-13.267, -5.449, 0.0], [0.0, 0.0, 38.4]], "symbols": "Ti O Ti Ti O Ti Ti O Ti Ti O Ti Ti O Ti Ti O Ti Ti O Ti Ti O Ti Ti O Ti Ti O Ti Ti O Ti Ti O Ti Ti O Ti Ti O Ti Ti O Ti Ti O Ti Ti O Ti Ti O Ti Ti O Ti Ti O Ti Ti O Ti Ti O Ti Ti O Ti Ti O Ti Ti O Ti Ti O Ti Ti O Ti Ti O Ti Ti O Ti Ti O Ti Hf Ir Ir Ir Hf Ir Ir Ir Hf Ir Ir Ir Hf Ir Ir Ir Hf Ir Ir Ir Hf Ir Ir Ir Hf Ir Ir Ir Hf Ir Ir Ir Hf Ir Ir Ir Hf Ir Ir Ir Hf Ir Ir Ir Hf Ir Ir Ir Hf Ir Ir Ir Hf Ir Ir Ir Hf Ir Ir Ir Hf Ir Ir Ir Hf Ir Ir Ir Hf Ir Ir Ir", "substrate_atoms": 90, "positions_from_the_learned_potential_A": [[-8.84, -3.38, 6.7], [-8.84, 0.66, 6.61], [-7.37, -0.86, 6.95], [-8.84, 0.84, 8.85], [-7.37, -0.68, 9.01], [-8.85, -2.19, 9.14], [-7.37, -0.32, 11.1], [-8.84, -1.86, 11.23], [-8.84, 2.04, 11.38], [-8.84, -1.51, 13.35], [-8.84, 2.41, 13.51], [-10.32, 0.88, 13.59], [-7.38, -2.72, 15.65], [-10.32, 1.23, 15.67], [-8.85, -0.32, 15.78], [-10.35, 1.56, 18.21], [-11.77, 0.09, 17.71], [-7.39, -1.33, 18.18], [-7.37, 2.07, 6.7], [-5.89, 0.66, 6.61], [-4.42, -0.86, 6.95], [-5.9, 0.84, 8.85], [-4.42, -0.68, 9.01], [-5.9, -2.19, 9.14], [-4.42, -0.32, 11.1], [-5.9, -1.86, 11.23], [-5.9, 2.04, 11.38], [-5.9, -1.51, 13.35], [-5.9, 2.4, 13.5], [-7.37, 0.88, 13.6], [-5.89, 2.69, 15.64], [-7.37, 1.22, 15.75], [-5.89, -0.36, 15.79], [-7.37, 1.44, 18.08], [-8.91, 0.08, 17.72], [-4.4, -1.49, 18.21], [-4.42, 2.07, 6.7], [-2.94, 0.66, 6.61], [-2.95, 4.59, 6.95], [-2.95, 0.84, 8.85], [-2.95, 4.77, 9.01], [-4.43, 3.26, 9.14], [-1.47, -0.32, 11.1], [-4.42, 3.59, 11.23], [-2.95, 2.04, 11.38], [-4.42, 3.94, 13.35], [-2.94, 2.4, 13.49], [-4.42, 0.88, 13.61], [-2.94, 2.69, 15.64], [-4.41, 1.19, 15.77], [-2.94, -0.37, 15.79], [-4.37, 1.39, 18.0], [-5.87, -0.03, 17.73], [-2.9, 3.94, 18.1], [-1.47, 2.07, 6.7], [-13.26, -4.79, 6.61], [-13.27, -0.86, 6.95], [-13.27, -4.61, 8.85], [-13.27, -0.68, 9.01], [-1.48, 3.26, 9.14], [-13.27, -0.32, 11.1], [-1.47, 3.59, 11.23], [-13.27, -3.4, 11.38], [-1.47, 3.94, 13.35], [-13.27, -3.04, 13.51], [-1.47, 0.88, 13.62], [-13.28, -2.72, 15.65], [-1.46, 1.19, 15.78], [-1.47, 5.12, 15.84], [-1.54, 1.44, 18.04], [-2.93, -0.12, 17.73], [-13.18, -1.44, 18.21], [-11.79, -3.38, 6.7], [-11.79, 0.66, 6.61], [-10.32, -0.86, 6.95], [-11.79, 0.84, 8.85], [-10.32, -0.68, 9.01], [-11.8, -2.19, 9.14], [-10.32, -0.32, 11.1], [-11.79, -1.86, 11.23], [-10.32, -3.4, 11.38], [-11.79, -1.51, 13.35], [-10.32, -3.04, 13.5], [-11.8, -4.57, 13.61], [-10.31, -2.71, 15.65], [-11.8, -4.23, 15.73], [-11.78, -0.32, 15.78], [-11.79, -4.01, 17.93], [-1.47, 5.42, 18.0], [-10.36, -1.32, 18.08], [-8.79, 1.48, 31.76], [-5.35, -2.15, 31.79], [-8.04, -1.24, 31.78], [-6.09, 0.57, 31.78], [-6.46, -1.0, 29.57], [-8.42, -2.82, 29.56], [-7.19, 1.72, 29.57], [-9.16, -0.09, 29.56], [-9.54, -1.64, 27.3], [-7.58, 0.17, 27.3], [-10.28, 1.08, 27.3], [-6.84, -2.55, 27.29], [-8.69, 1.34, 25.1], [-6.73, 3.17, 25.03], [-7.95, -1.39, 25.05], [-5.99, 0.44, 25.03], [-6.4, -1.13, 22.77], [-8.29, -3.0, 22.81], [-7.13, 1.6, 22.82], [-9.06, -0.22, 22.83], [-9.35, -1.86, 20.7], [-7.51, 0.05, 20.5], [-4.82, -0.82, 20.57], [-6.7, -2.74, 20.16], [-3.38, -0.33, 31.76], [-1.42, 1.48, 31.79], [-4.11, 2.4, 31.78], [-2.16, 4.2, 31.78], [-2.52, 2.63, 29.57], [-4.48, 0.81, 29.56], [-1.79, -0.09, 29.57], [-5.22, 3.54, 29.56], [-5.61, 1.99, 27.3], [-3.65, 3.81, 27.3], [-4.88, -0.73, 27.3], [-2.91, 1.08, 27.29], [-3.28, -0.46, 25.06], [-1.33, 1.36, 24.98], [-4.02, 2.27, 25.02], [-2.07, 4.07, 24.99], [-2.46, 2.52, 22.67], [-4.41, 0.69, 22.81], [-1.71, -0.21, 22.71], [-5.17, 3.45, 22.8], [-5.57, 1.88, 20.67], [-3.67, 3.75, 20.41], [-0.89, 2.8, 20.19], [-2.87, 1.02, 20.39], [-12.72, -2.15, 31.76], [-10.75, -0.33, 31.79], [-11.97, -4.87, 31.78], [-10.02, -3.06, 31.78], [-11.86, 0.82, 29.57], [-13.82, -1.0, 29.56], [-11.12, -1.91, 29.57], [-13.09, -3.72, 29.56], [-0.21, 0.18, 27.3], [-11.51, -3.46, 27.3], [-0.95, 2.9, 27.3], [-12.25, -0.73, 27.29], [-12.65, -2.28, 25.05], [-10.68, -0.46, 25.02], [-13.38, 0.44, 25.01], [-9.93, -3.18, 25.02], [-11.85, 0.77, 22.75], [-13.76, -1.11, 22.72], [-11.09, -1.98, 22.79], [-13.02, -3.8, 22.69], [-0.11, 0.09, 20.54], [-11.44, -3.42, 20.24], [-10.17, 0.85, 20.54], [-12.14, -0.83, 20.51]], "relaxed_positions_A": [[-8.84, -3.38, 6.7], [-8.84, 0.66, 6.61], [-7.37, -0.86, 6.95], [-8.84, 0.84, 8.85], [-7.37, -0.68, 9.01], [-8.85, -2.19, 9.14], [-7.37, -0.32, 11.1], [-8.84, -1.86, 11.23], [-8.84, 2.04, 11.38], [-8.84, -1.51, 13.35], [-8.84, 2.4, 13.51], [-10.31, 0.87, 13.6], [-7.37, -2.72, 15.69], [-10.32, 1.22, 15.67], [-8.84, -0.32, 15.8], [-10.33, 1.55, 18.25], [-11.74, 0.06, 17.73], [-7.39, -1.35, 18.21], [-7.37, 2.07, 6.7], [-5.89, 0.66, 6.61], [-4.42, -0.86, 6.95], [-5.9, 0.84, 8.85], [-4.42, -0.68, 9.01], [-5.9, -2.19, 9.14], [-4.42, -0.32, 11.1], [-5.9, -1.86, 11.23], [-5.9, 2.04, 11.38], [-5.9, -1.51, 13.35], [-5.89, 2.39, 13.51], [-7.36, 0.87, 13.62], [-5.89, 2.7, 15.66], [-7.37, 1.21, 15.75], [-5.88, -0.37, 15.83], [-7.37, 1.46, 18.1], [-8.89, 0.08, 17.74], [-4.38, -1.5, 18.26], [-4.42, 2.07, 6.7], [-2.94, 0.66, 6.61], [-2.95, 4.59, 6.95], [-2.95, 0.84, 8.85], [-2.95, 4.77, 9.01], [-4.43, 3.26, 9.14], [-1.47, -0.32, 11.1], [-4.42, 3.59, 11.23], [-2.95, 2.04, 11.38], [-4.42, 3.94, 13.35], [-2.94, 2.39, 13.51], [-4.41, 0.87, 13.62], [-2.93, 2.7, 15.66], [-4.4, 1.19, 15.77], [-2.93, -0.38, 15.82], [-4.37, 1.4, 18.04], [-5.86, -0.01, 17.76], [-2.89, 3.93, 18.16], [-1.47, 2.07, 6.7], [-13.26, -4.79, 6.61], [-13.27, -0.86, 6.95], [-13.27, -4.61, 8.85], [-13.27, -0.68, 9.01], [-1.48, 3.26, 9.14], [-13.27, -0.32, 11.1], [-1.47, 3.59, 11.23], [-13.27, -3.4, 11.38], [-1.47, 3.94, 13.35], [-13.27, -3.05, 13.51], [-1.47, 0.86, 13.63], [-13.27, -2.72, 15.68], [-1.45, 1.18, 15.78], [-1.46, 5.1, 15.86], [-1.51, 1.44, 18.04], [-2.92, -0.12, 17.76], [-13.18, -1.47, 18.24], [-11.79, -3.38, 6.7], [-11.79, 0.66, 6.61], [-10.32, -0.86, 6.95], [-11.79, 0.84, 8.85], [-10.32, -0.68, 9.01], [-11.8, -2.19, 9.14], [-10.32, -0.32, 11.1], [-11.79, -1.86, 11.23], [-10.32, -3.4, 11.38], [-11.79, -1.51, 13.35], [-10.32, -3.05, 13.5], [-11.79, -4.58, 13.61], [-10.29, -2.72, 15.65], [-11.79, -4.25, 15.72], [-11.79, -0.34, 15.79], [-11.75, -4.02, 17.92], [-1.47, 5.43, 17.99], [-10.33, -1.36, 18.08], [-8.83, 1.56, 31.77], [-5.39, -2.07, 31.8], [-8.08, -1.16, 31.79], [-6.13, 0.64, 31.79], [-6.5, -0.92, 29.59], [-8.46, -2.75, 29.58], [-7.24, 1.8, 29.58], [-9.2, -0.02, 29.58], [-9.59, -1.57, 27.31], [-7.62, 0.25, 27.31], [-10.33, 1.16, 27.31], [-6.89, -2.47, 27.31], [-8.72, 1.39, 25.09], [-6.76, 3.23, 25.06], [-7.98, -1.33, 25.06], [-6.02, 0.49, 25.06], [-6.42, -1.08, 22.79], [-8.33, -2.94, 22.83], [-7.15, 1.64, 22.84], [-9.08, -0.18, 22.85], [-9.35, -1.83, 20.7], [-7.52, 0.08, 20.51], [-4.87, -0.78, 20.59], [-6.73, -2.71, 20.19], [-3.43, -0.26, 31.77], [-1.46, 1.56, 31.8], [-4.15, 2.47, 31.79], [-2.2, 4.28, 31.79], [-2.57, 2.71, 29.59], [-4.53, 0.89, 29.58], [-1.83, -0.02, 29.58], [-5.27, 3.62, 29.58], [-5.66, 2.07, 27.31], [-3.69, 3.88, 27.31], [-4.92, -0.66, 27.31], [-2.96, 1.16, 27.31], [-3.31, -0.4, 25.06], [-1.37, 1.42, 25.0], [-4.05, 2.32, 25.03], [-2.1, 4.13, 25.0], [-2.49, 2.58, 22.67], [-4.43, 0.75, 22.82], [-1.73, -0.15, 22.72], [-5.2, 3.5, 22.81], [-5.61, 1.93, 20.66], [-3.7, 3.81, 20.43], [-0.92, 2.85, 20.23], [-2.92, 1.1, 20.35], [-12.76, -2.07, 31.77], [-10.8, -0.26, 31.8], [-12.02, -4.79, 31.79], [-10.06, -2.99, 31.79], [-11.9, 0.89, 29.59], [-13.87, -0.93, 29.58], [-11.17, -1.83, 29.58], [-13.13, -3.65, 29.58], [-0.25, 0.25, 27.31], [-11.55, -3.38, 27.31], [-0.99, 2.98, 27.31], [-12.29, -0.66, 27.31], [-12.67, -2.23, 25.04], [-10.72, -0.39, 25.04], [-13.41, 0.5, 25.03], [-9.97, -3.13, 25.05], [-11.88, 0.83, 22.78], [-13.78, -1.05, 22.72], [-11.11, -1.93, 22.79], [-13.06, -3.74, 22.7], [-0.11, 0.13, 20.54], [-11.49, -3.33, 20.18], [-10.2, 0.89, 20.59], [-12.16, -0.73, 20.51]], "largest_force_eV_per_A": 0.024}, "run_times": ["structure search with the learned potential PET-MAD and D3 (162 atoms): 214 s on 16 vCPUs (AMD EPYC).", "r²SCAN+rVV10 relaxation of a slab in our DFT code, 3 runs (72 to 162 atoms): 223 to 1,263 s each on 16 vCPUs (AMD EPYC, Intel Xeon).", "r²SCAN+rVV10 single point of a slab in our DFT code, 3 runs (72 to 162 atoms): 74 to 328 s each on 16 vCPUs (AMD EPYC)."]}